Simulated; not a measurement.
{"formula": "Mo4O11", "space_group": "Pmc2_1", "property": "vacancy", "of": {"defect": "Mo vacancy", "charge": 0}, "method": {"name": "r²SCAN+U (U = 2.7 eV on Mo) supercell, relaxed in a fixed cell", "program": "dft", "known_error": ""}, "notes": ["An element's sites are numbered in the order in which the structure lists them.", "The remaining notes are on the crystal's structure and ground state.", "r²SCAN+U can choose the wrong magnetic order, or give one to a crystal that really has none.", "With a U, an order of the d orbitals can distort a crystal far more than it really does."], "caution": "Some of these results are doubtful; see the notes after them.", "structure": {"cell": {"a": 5.52, "b": 13.681, "c": 24.67}, "sites": [["Mo", "2a", 0, 0.0268, 0], ["Mo", "2a", 0, 0.0595, 0.3522], ["Mo", "2a", 0, 0.1136, 0.7333], ["Mo", "2a", 0, 0.2086, 0.1155], ["Mo", "2a", 0, 0.2921, 0.6149], ["Mo", "2a", 0, 0.3887, 0.2319], ["Mo", "2a", 0, 0.4426, 0.8506], ["Mo", "2a", 0, 0.4719, 0.4982], ["Mo", "2b", 0.5, 0.0468, 0.1705], ["Mo", "2b", 0.5, 0.1368, 0.5555], ["Mo", "2b", 0.5, 0.1922, 0.9424], ["Mo", "2b", 0.5, 0.2219, 0.2919], ["Mo", "2b", 0.5, 0.2749, 0.7941], ["Mo", "2b", 0.5, 0.3113, 0.439], ["Mo", "2b", 0.5, 0.3685, 0.0602], ["Mo", "2b", 0.5, 0.4473, 0.6749], ["O", "2a", 0, 0.0337, 0.4228], ["O", "2a", 0, 0.0472, 0.8119], ["O", "2a", 0, 0.1164, 0.0512], ["O", "2a", 0, 0.2012, 0.6799], ["O", "2a", 0, 0.3023, 0.1786], ["O", "2a", 0, 0.3824, 0.5501], ["O", "2a", 0, 0.449, 0.3113], ["O", "2a", 0, 0.4643, 0.9214], ["O", "2b", 0.5, 0.0466, 0.6201], ["O", "2b", 0.5, 0.129, 0.2423], ["O", "2b", 0.5, 0.2071, 0.4808], ["O", "2b", 0.5, 0.22, 0.8721], ["O", "2b", 0.5, 0.2844, 0.3688], ["O", "2b", 0.5, 0.2985, 0.983], ["O", "2b", 0.5, 0.3589, 0.7401], ["O", "2b", 0.5, 0.4572, 0.1129], ["O", "4c", 0.2413, 0.3802, 0.4541], ["O", "4c", 0.2444, 0.372, 0.6455], ["O", "4c", 0.2443, 0.4646, 0.2117], ["O", "4c", 0.2446, 0.0468, 0.521], ["O", "4c", 0.2446, 0.1216, 0.9573], ["O", "4c", 0.2446, 0.215, 0.5833], ["O", "4c", 0.2462, 0.0394, 0.7142], ["O", "4c", 0.2479, 0.4565, 0.0184], ["O", "4c", 0.2502, 0.2024, 0.7758], ["O", "4c", 0.2542, 0.2942, 0.2716], ["O", "4c", 0.2564, 0.1203, 0.1483], ["O", "4c", 0.2566, 0.1292, 0.3369], ["O", "4c", 0.2567, 0.2938, 0.0813], ["O", "4c", 0.2574, 0.374, 0.8344]], "relaxed_in": "r²SCAN+U (U = 2.7 eV on Mo)", "starting_structure": "a measured one from the Crystallography Open Database"}, "values": {"formation_energy_with_its_atom_put_in_its_element_eV": null, "element_as": null, "change_of_net_moment_muB": null}, "ground_state": {"method": "r²SCAN+U", "program": "dft", "energy_above_hull_meV_per_atom": 9, "magnetic_order": "ferrimagnetic"}, "notes_on_the_results": {"notes": ["Another defect let the crystal relax to a form that is 3 meV per atom lower, so the crystal may be unstable, though in a metal so small a gain may come from the sampling of k-points.", "Its energy isn't settled. The supercell's run with the atom put back didn't finish, so it isn't known how much the crystal itself gains by distorting. Of the 207 atoms over 5.1 Å away, it moves 1 by more than the 0.5 Å that is allowed. The largest such move is Mo's 0.51 Å, so the supercell may be too small for it, or the crystal unstable. It changes the moments of atoms over 5.1 Å away by up to 1.0 μB, so the supercell has left the crystal's magnetic state. In a supercell of 240 atoms that repeats every 11.0 Å, the calculation gave 4.72 eV for the vacancy on Mo14, against Mo's fitted energy. The cell's net moment changed by −8.24 μB. A lone vacancy's energy in this crystal may be very different, so nothing here counts as a value. A learned potential (PET-OMat) finds the crystal itself ready to distort, which may be its own error, so DFT started from the undistorted crystal. Other minima weren't looked for, and one may be lower.", "The remaining notes are on the crystal's structure and ground state.", "The crystal's relaxation began in space group Pnma with 60 atoms in the primitive cell, and didn't keep that symmetry.", "Another structure of this formula, one from the Materials Project in space group Pc, lies 5 meV per atom below the crystal.", "The crystal comes out as a metal with its U, which suits insulators: a U favours moments, and an order of charges or orbitals that would open a gap can be missed."]}, "run_times": {"this_property": ["Choice of a supercell: 2 s on 16 vCPUs (AMD EPYC).", "The learned potential PET-OMat, relaxations of a supercell with a vacancy (239 atoms, 16 defect positions): 17 min on 16 vCPUs (AMD EPYC).", "r²SCAN+U relaxation in a fixed cell, 16 runs (239 atoms, 6 k-points, spin-polarised): from 22 min (13 steps) to 77 min (55 steps) on 32 vCPUs, summing to 13 h.", "r²SCAN+U single point, 2 runs (spin-polarised): 7.1 min (120 atoms, 96 k-points) and 72 min (239 atoms, 48 k-points) on 32 vCPUs.", "r²SCAN+U single point (120 atoms, 12 k-points, spin-polarised): 3.6 min on 16 vCPUs (AMD EPYC).", "r²SCAN+U single point, out of memory (239 atoms, 48 k-points, spin-polarised): 53 s on 32 vCPUs (Intel Xeon).", "r²SCAN+U relaxation in a fixed cell (240 atoms, 6 k-points, spin-polarised, 24 steps): 35 min on 32 vCPUs (AMD EPYC).", "r²SCAN+U single point, unfinished (240 atoms, 48 k-points, spin-polarised): 69 min on 32 vCPUs (Intel Xeon).", "Together these used 514 vCPU-hours.", "Its runs, timed or not, include those on the perfect crystal, but not any shared ones behind its element's energy."]}}